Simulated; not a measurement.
{"formula": "Ti4Rh5Ga", "space_group": "P4/mmm", "property": "orbital make-up of the electronic states", "method": {"name": "r²SCAN, with Löwdin's projections of the states", "program": "our DFT code", "known_error": "In our tests on 61 crystals, our DFT code and VASP agreed within 0.05 eV on a centre and 1 point on a share nine times in ten, but another choice of orbitals often changes a share by 10 to 60% of itself, and typically moves a centre by 0.1 eV, or by 0.3 for an early metal's d and 0.7 for a metal's p."}, "notes": ["Our DFT code projects the states on free atoms' orbitals, made orthogonal by Löwdin's method, and our own script averages over energy, so counts and shares are approximate.", "A shell's centre is the mean energy of the middle 80% of its filled states, over all its element's atoms, and its marks are the means around their 10% and 90% points. Its count includes its share of the bonds, so a formally empty shell has one too.", "Energies are from the Fermi level, and states are counted down to −12 eV, or −17 for Ti 3d, Ga 4s and Ga 4p. A shell may have gaps between its marks, so its centre is a mean and needn't be a level. Weight in a distant band can pull a mark far out, and the centre too.", "Densities of states are of both spins, and are converged to about 5%, except beside narrow peaks and in dips. Those at the Fermi level are averaged over about 0.1 eV, so beside a steep edge they take in its tail.", "The rest of the states lies in shells that aren't named, such as most elements' outer s, or in no orbital, as between the atoms. Most metals' empty p shells aren't projected on, so their neighbours' counts and shares take in part of that weight."], "structure": {"cell": {"a": 3.145, "c": 14.698}, "sites": [["Ti", "2g", 0, 0, 0.1001], ["Ti", "2g", 0, 0, 0.3043], ["Rh", "1c", 0.5, 0.5, 0], ["Rh", "2h", 0.5, 0.5, 0.2026], ["Rh", "2h", 0.5, 0.5, 0.4019], ["Ga", "1b", 0, 0, 0.5]], "relaxed_in": "r²SCAN", "starting_structure": "a calculated one from the Alexandria database"}, "values": {"filled_shells": {"Ti 3d": {"electrons_per_atom": 2.7, "centre_eV": -2.92, "lower_mark_eV": -5.0, "upper_mark_eV": -0.3}, "Rh 4d": {"electrons_per_atom": 8.3, "centre_eV": -3.54, "lower_mark_eV": -5.1, "upper_mark_eV": -1.8}, "Ga 4s": {"electrons_per_atom": 1.1, "centre_eV": -7.88, "lower_mark_eV": -9.9, "upper_mark_eV": -3.2}, "Ga 4p": {"electrons_per_atom": 2.2, "centre_eV": -4.35, "lower_mark_eV": -7.6, "upper_mark_eV": -1.3}}, "states_at_the_fermi_level_per_eV_per_atom": 0.98, "mean_states_per_eV_per_atom_in_ranges_from_the_fermi_level": {"−1.5 to 0 eV": 0.44, "−0.3 to 0 eV": 0.81, "0 to 0.3 eV": 1.33, "0 to 1.5 eV": 1.49}, "shares_at_the_fermi_level_percent": {"Ti 3d": 54, "Rh 4d": 34, "Ga 4p": 2, "Ga 4s": 1, "the rest": 9}, "states_at_the_fermi_level_per_eV_per_atom_of_its_element": {"Ti 3d": 1.31, "Rh 4d": 0.66, "Ga 4s": 0.13, "Ga 4p": 0.23}}, "ground_state": {"method": "r²SCAN", "program": "our DFT code", "energy_above_hull_meV_per_atom": 73, "magnetic_order": "none"}, "notes_on_the_results": {"notes": ["Within 1.5 eV of the Fermi level the density of states, per eV and atom and averaged over about 0.1 eV, is highest (1.71) at +1.00 eV. Within 1.5 eV of the Fermi level it is lowest (0.22) at −0.95 eV."]}, "run_times": {"this_property": ["Our DFT code, r²SCAN single point with density of states (10 atoms, 363 k-points, 2,205-point k-mesh for the density of states): 18 s on 16 vCPUs (AMD EPYC)."]}}